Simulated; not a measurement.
{"formula": "Ba3Co3(TeO6)(PO4)2", "space_group": "P321", "property": "electronic permittivity and Born charges", "method": {"name": "HSE06 perturbation theory, with the ions held, on the structure from r²SCAN+U (U = 2.3 eV on Co), in its magnetic order and averaged over that order's domains", "program": "dft", "known_error": "In our tests of HSE06 on 15 magnetic insulators, beside four in which it gave no value or didn't finish, the electronic permittivity was typically 6% from the measured one, and no crystal's mean error was much over 10%, except in two compounds of Eu, whose values were 20 and 51% too high."}, "notes": ["The indices and the reflectance, at normal incidence, hold well below the gap and above the vibrations, and the polarisability is by Clausius and Mossotti's relation. A single permittivity is a mean over directions, and the single index and the reflectance follow from the mean electronic permittivity. The principal indices are listed lowest first, and the birefringence is their spread.", "Tensors have x along a and y in the plane of a and b, and a Born tensor is that of the atom at its site's listed position, with a row for each direction of the field. An element's sites are numbered in the structure's order.", "The structure's stability wasn't tested in HSE06.", "The values leave out spin–orbit coupling.", "The remaining notes are on the crystal's structure and ground state.", "In our tests on oxides, the gap in r²SCAN with a U missed measured ones by 0.5 eV on average, and was about as often too wide as too narrow.", "r²SCAN+U can choose the wrong magnetic order, or give one to a crystal that really has none."], "structure": {"cell": {"a": 8.497, "c": 5.322}, "sites": [["Ba", "3e", 0.4363, 0, 0], ["Co", "3f", 0.7636, 0, 0.5], ["P", "2d", "1/3", "2/3", 0.5384], ["Te", "1a", 0, 0, 0], ["O", "2d", "1/3", "2/3", 0.2512], ["O", "6g", 0.0938, 0.2146, 0.2088], ["O", "6g", 0.1899, 0.7093, 0.6485]], "relaxed_in": "r²SCAN+U (U = 2.3 eV on Co)", "starting_structure": "a calculated one from the Alexandria database"}, "values": {"electronic_permittivity": 3.14, "refractive_index": 1.77, "principal_refractive_indices": [1.757, 1.757, 1.799], "birefringence": 0.042, "reflectance_below_the_gap": 0.077, "electronic_polarisability_Å3_per_formula_unit": 33.0, "electronic_permittivity_tensor": [[3.09, 0, 0], [0, 3.09, 0], [0, 0, 3.24]], "born_charges_e": [{"site": "Ba", "mean": 2.72, "tensor": [[3.06, 0, 0], [0, 2.55, 0.13], [0, 0.05, 2.56]]}, {"site": "Co", "mean": 2.18, "tensor": [[2.15, 0, 0], [0, 1.93, -0.09], [0, 0.23, 2.46]]}, {"site": "P", "mean": 3.55, "tensor": [[3.58, -0.05, 0], [0.05, 3.58, 0], [0, 0, 3.49]]}, {"site": "Te", "mean": 4.84, "tensor": [[4.5, 0, 0], [0, 4.5, 0], [0, 0, 5.52]]}, {"site": "O1", "mean": -1.81, "tensor": [[-1.47, 0.04, 0], [-0.04, -1.47, 0], [0, 0, -2.48]]}, {"site": "O2", "mean": -1.95, "tensor": [[-1.59, 0.11, -0.36], [0.13, -2.04, -0.32], [-0.39, -0.33, -2.23]]}, {"site": "O3", "mean": -1.89, "tensor": [[-2.68, 0.31, 0.25], [0.31, -1.45, 0.04], [0.22, 0.01, -1.54]]}]}, "ground_state": {"method": "r²SCAN+U", "program": "dft", "energy_above_hull_meV_per_atom": 1, "magnetic_order": "antiferromagnetic"}, "run_times": {"this_property": ["HSE06 single point (46 atoms, 9 k-points, spin-polarised): 15 min on 16 vCPUs (AMD EPYC).", "HSE06 DFPT permittivity and Born charges with their ground state (46 atoms, 9 k-points, further k-points of its own for the field's response, spin-polarised): 29 min on 32 vCPUs (Intel Xeon).", "Together these used 20 vCPU-hours."]}}